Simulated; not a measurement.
{"fragment": "Mo(CH3NCH2)(N(CH3)2)", "formula": "MoC4H11N2", "face": "tetragonal MoSi₂(110)", "about": "Part of a network of reactions for the thermal atomic layer deposition of MoSi2 on itself. The slab was cut from the crystal at rev-vdW-DF2's lattice (a = 3.215, c = 7.867 Å), and is 6.8 Å thick, with its lowest 50% of atoms held and Mo and Si outermost. In rev-vdW-DF2 its surface energy is 8% above that of the lowest face that was tried, (112), at chemical potentials midway between those of the film's equilibria with its two neighbouring solids. In rev-vdW-DF2's tests of this slab with Cl, CO and an adatom, a finer k-mesh than the energies' moved an energy of adsorption by up to 0.005 eV (0.2%), a wider cell (where the site was the same) by 0.007 eV (0.3%), and more held layers by 0.04 eV (2.1%), where the percentages are of those energies' mean size. The film is taken to be this form of the crystal, though it may grow in another, or be amorphous.", "method": "Plane-wave PAW DFT. rev-vdW-DF2 made the structures and vibrations, from starts that learned potentials proposed, and r²SCAN+rVV10, optB88-vdW and RPBE are single points on those structures. optB88-vdW is close kin to rev-vdW-DF2, so their agreement shows little, and RPBE has no dispersion, so it binds large fragments too weakly. A star marks what is adsorbed. Each fragment is alone in its cell on a clean face, where a film that grows is crowded and rough. Energies are electronic, with no zero-point energy unless they say so. The slab is Mo28Si56, with its lowest 42 atoms held, in a cell of 1.25 nm² by 25 Å, with a dipole correction. Its k-mesh is 2×2 shifted for structures and 3×3 for energies, which are extrapolated from a Gaussian smearing of 0.2 eV. Each energy had a search for lower electronic states. rev-vdW-DF2's also tested for a magnet, and the other methods have spin only where it found one. Free molecules and solids were relaxed in rev-vdW-DF2 too, in cells and meshes of their own, and each method has one cutoff for them and the slab. Atoms count as bonded within 1.22 times the sum of their covalent radii plus 0.1 Å, and hollows of different stacking aren't told apart. Wavenumbers are with the slab held still, so by the reduced mass the stretch of a bond to one of its atoms is too low, by up to about half where that atom is much the lighter.", "search": "The learned potential PET-MAD relaxed 112 starts, which were made by docking it at random sites. It then tried 96 changes to the lowest. Another learned potential relaxed 144 more starts. DFT relaxed 5 of the proposed structures.", "known_errors": ["Against 9 binding energies of H, O and small molecules on Ru, Rh and Ir, derived from measurements, the mean absolute error was 0.33 eV (29% of the mean size) in rev-vdW-DF2, 0.49 (43%) in r²SCAN+rVV10, 0.33 (29%) in optB88-vdW and 0.29 (25%) in RPBE. In rev-vdW-DF2, all of them were too strong. RPBE's error is mostly that of NH₃ and two alkanes, which it binds too weakly or not at all. In rev-vdW-DF2, 7 differences between them of over 0.2 eV (0.61 on average) were 25% off, and 100% had the right sign. So rev-vdW-DF2 missed our pass mark (0.2 eV and 25%, with differences under 50% off and 85% right in sign). Trends between faces are barely tested. No measured case had a halogen, a precursor or a large ligand, or was on Mo or a compound.", "In all 26 whole reactions that were checked against tabulated enthalpies (of metal halides, carbonyls and RuO₄), all four methods put the way from the gaseous precursor to the film too far uphill, by a mean 1.6 to 1.9 eV a molecule (47% to 57% of the mean size). Their spread doesn't show this error, and how it's shared among the steps is unknown.", "A random 75 early fragments were searched again, about three times as hard and from another seed. In rev-vdW-DF2 that found a state over 0.1 eV lower (3% of a mean formation energy) in 6 of them, by at most 0.8 eV. The larger ones among them had had about 50 to 65 starts on PET-MAD, where later ones have 112."], "formation_energy_eV": {"reaction": "Mo(solid) + 4 CH4(g) + 2 NH3(g) → Mo(CH3NCH2)(N(CH3)2)* + 5.5 H2(g)", "rev-vdW-DF2": 2.7, "r²SCAN+rVV10": 3.21, "optB88-vdW": 2.57, "RPBE": 5.06, "range": "2.49 eV, 74% of their mean size (0.64 eV without RPBE)", "signs": "agree"}, "in_rev-vdW-DF2": {"bonded": "Mo to 2 Mo and 2 Si; N to 1 Mo (×2)", "bonds_to_the_slab_Å": {"Mo1–Si(s)": [2.32, 2.46], "Mo1–Mo(s)": [2.96, 2.98], "N5–Mo(s)": [2.2], "N14–Mo(s)": [2.25]}, "own_bonds_Å": {"Mo1–C2": 2.18, "Mo1–N5": 2.11, "C2–N5": 1.42, "N5–C6": 1.47, "Mo1–N14": 2.09, "C10–N14": 1.47, "Mo1–C15": 2.51, "N14–C15": 1.47, "Mo1–H18": 2.08, "C15–H18": 1.15}, "bader_charge_e": -0.44, "bader_charges_e": {"Mo1": 0.69, "C2": 0.09, "N5": -1.11, "C6": 0.32, "C10": 0.32, "N14": -1.08, "C15": 0.26}, "work_function_eV": {"clean": 4.45, "with_it": 3.56}, "d_band_centre_of_the_bonded_atoms_when_clean_eV": -0.11, "largest_move_of_a_slab_atom_Å": 0.22, "wavenumbers_cm-1": "83 85 96 122 153 161 192 197 208 228 245 252 269 296 323 433 476 501 518 523 639 876 883 947 1016 1048 1067 1082 1104 1122 1166 1172 1189 1322 1382 1387 1405 1414 1423 1426 1430 1432 1519 2496 2881 2890 2921 2934 2939 2945 2992 2995 3006 3022", "poses_and_their_eV_above_it_on_the_structures_mesh": [["Mo to 2 Mo and 2 Si; N to 1 Mo (×2)", 0.0], ["Mo to 2 Mo and 2 Si; C to 1 Si; N to 1 Mo (×2)", 0.27], ["Mo to 2 Mo and 2 Si; C to 1 Mo; H to 1 Mo; N to 1 Mo", 0.28], ["Mo to 2 Mo and 2 Si; C to 1 Mo; N to 1 Mo (×2)", 0.54]], "structure_Å": "Mo1 0.00 0.00 1.91; C2 -1.31 -1.41 2.94; H3 -1.35 -2.44 2.57; H4 -1.38 -1.32 4.03; N5 -2.04 -0.43 2.22; C6 -2.86 0.46 3.05; H7 -2.39 0.62 4.03; H8 -3.86 0.01 3.21; H9 -2.99 1.43 2.56; C10 1.78 2.27 3.03; H11 1.21 3.05 2.51; H12 2.81 2.64 3.18; H13 1.33 2.11 4.03; N14 1.79 1.03 2.25; C15 2.23 -0.11 3.06; H16 2.32 0.15 4.12; H17 3.16 -0.57 2.68; H18 1.48 -0.98 3.00; Si(s) -0.55 1.60 0.12; Si(s) 0.41 -1.27 0.01; Mo(s) -2.20 -0.60 0.02; Mo(s) 2.09 0.95 0.02"}, "run_times": ["a search for a fragment's poses with the learned potential PET-MAD (102 atoms): 876 s on 16 vCPUs (Intel Xeon).", "relaxations with a learned potential, and not DFT (102 atoms): 23 s on one shared H100.", "rev-vdW-DF2 relaxation of a slab, 6 runs (84 to 102 atoms): 23 to 391 s each on 16 vCPUs (AMD EPYC, Intel Xeon).", "rev-vdW-DF2 single point on a slab, with a search for lower electronic states, 3 runs (84 to 102 atoms): 23 to 313 s each on 16 vCPUs (AMD EPYC).", "r²SCAN+rVV10 single point on a slab, with a search for lower electronic states, 2 runs (84 to 102 atoms): 89 to 309 s each on 16 vCPUs (AMD EPYC, Intel Xeon).", "optB88-vdW single point on a slab, with a search for lower electronic states, 2 runs (84 to 102 atoms): 34 to 66 s each on 16 vCPUs (AMD EPYC).", "RPBE single point on a slab, with a search for lower electronic states, 2 runs (84 to 102 atoms): 37 to 53 s each on 16 vCPUs (AMD EPYC).", "rev-vdW-DF2 force constants of an adsorbate by finite differences in the DFT code, 3 runs (102 atoms): 562 to 1,015 s each on 16 vCPUs (AMD EPYC, Intel Xeon)."]}